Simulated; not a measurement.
{"formula": "YCoRh2C", "space_group": "P4/mmm", "property": "relaxed structure and formation energy", "method": {"name": "r²SCAN", "program": "dft", "known_error": "On magnetic metals in our tests, it missed measured formation enthalpies by 0.08 eV per atom and volumes by 2% on average. Its competing phases and elements may have used any of our builds. Put on one zero, their energies agreed within 0.13 meV per atom in nine of ten, but about one magnetic run in fifty ended in another state."}, "notes": ["A learned potential took the relaxation's first steps, and DFT finished it. No distortion of lower symmetry was looked for, except any that an order of spins or orbitals brings, so the crystal may be unstable against one.", "The hull is built from a list of measured and predicted phases of these elements, in the same method. Most of those were relaxed by a learned potential and then loosely by DFT, which in a few left the potential's cell as it was.", "In our tests the cohesive energies of 22 transition metals missed by 0.4 eV per atom on average, and a compound carries its elements' errors in proportion.", "The states at the Fermi level are averaged over about 0.1 eV.", "Our list of phases has no other structure of this formula, so none was compared.", "r²SCAN puts the magnetic metals Cr, Fe and Co too low in energy beside many of their compounds, so one that has been made can seem unstable, most of all where that element is among its competing phases. In our tests, the formation energies of CoSb, Co₂P, Zr₂Co, HfCo₂, FeGe, FeSi and Cr₃Si lay about 0.1 to 0.2 eV per atom above measured ones, but those of Pt's alloys with Cr or Fe (CrPt₃, FePt, FePt₃ and Fe₃Pt) lay about as far below.", "r²SCAN can give a metal moments that are too large, or that the real one lacks, and can choose the wrong order."], "values": {"formation_energy_eV_per_atom": -0.344, "energy_above_hull_meV_per_atom": 129, "cohesive_energy_eV_per_atom": 5.81, "band_gap_eV": 0.0, "states_at_fermi_level_per_eV_per_atom": 0.3, "unenhanced_sommerfeld_coefficient_mJ_per_K2_per_mol_of_atoms": 0.71, "density_g_per_cm3": 8.95, "volume_Å3_per_atom": 13.57, "magnetic_order": "antiferromagnetic", "kind_of_order_is_decided_in_this_method": true, "net_moment_μB_per_formula_unit": 0.0, "dimensions_of_bonding": 3, "is_polar": false, "nearest_neighbours_Å": {"Co–C": 1.94, "Rh–C": 2.09, "Y–Rh": 2.85}, "neighbours": {"Y": "8 Rh at 2.85 Å and 4 Co at 2.95 Å [cuboctahedron]", "Co": "2 C at 1.94 Å (180° apart), 8 Rh at 2.85 Å and 4 Y at 2.95 Å", "Rh": "2 C at 2.09 Å (180° apart), 4 Y at 2.85 Å, 4 Co at 2.85 Å and 4 Rh at 2.95 Å", "C": "2 Co at 1.94 Å and 4 Rh at 2.09 Å [CCo₂Rh₄ octahedron]"}, "shortest_distances_of_other_pairs_Å": {"Y–Y": 3.89, "Co–Co": 3.89}, "lowest_mixture_of_other_formulas": [{"formula": "Y2Rh6C", "space_group": "Fm-3m", "share_of_atoms": 0.6, "formation_energy_eV_per_atom": -0.615, "structure_is_from": "Alexandria"}, {"formula": "YCoC2", "space_group": "Cc", "share_of_atoms": 0.267, "formation_energy_eV_per_atom": -0.387, "structure_is_by_analogy": true}, {"formula": "Co", "share_of_atoms": 0.133}], "energy_above_that_mixture_meV_per_atom": 129}, "structure": {"cell": {"a": 4.179, "c": 3.885}, "sites": [["Y", "1a", 0, 0, 0], ["Co", "1c", 0.5, 0.5, 0], ["Rh", "2e", 0, 0.5, 0.5], ["C", "1d", 0.5, 0.5, 0.5]], "relaxed_in": "r²SCAN", "before_relaxation": {"source": "a calculated one from the Alexandria database", "space_group": "P4/mmm", "cell": {"a": 4.21, "c": 3.904}, "sites": [["Y", "1a", 0, 0, 0], ["Co", "1c", 0.5, 0.5, 0], ["Rh", "2e", 0, 0.5, 0.5], ["C", "1d", 0.5, 0.5, 0.5]]}}, "notes_on_the_results": {"notes": ["The formation energy is relative to hcp Y (ferromagnetic in r²SCAN, unlike the real metal; the moments lower that metal by about 40 meV per Y atom), ferromagnetic fcc Co (lower in r²SCAN than its usual form), fcc Rh and graphite."]}, "run_times": {"relaxation_and_ground_state": ["The learned potential PET-OMat, first guess at the structure, which DFT may not use (5 atoms): 10 s on 4 vCPUs (AMD EPYC).", "r²SCAN single point, 10 runs: from 7 s (5 atoms, 432 k-points, light settings) to 23 s (10 atoms, 216 k-points, spin-polarised, light settings) on 4 vCPUs (AMD EPYC), summing to 2.5 min.", "r²SCAN single point, 2 runs (spin-polarised): 9 s (10 atoms, 9×9×9 k-mesh) and 19 s (20 atoms, 180 k-points, light settings) on 16 vCPUs (AMD EPYC).", "r²SCAN relaxation (5 atoms, 588 k-points, spin-polarised, 11 steps): 55 s on 4 vCPUs (AMD EPYC).", "r²SCAN relaxation (10 atoms, 7×7×7 k-mesh, spin-polarised, 5 steps): 13 s on 16 vCPUs (AMD EPYC).", "r²SCAN single point (10 atoms, 216 k-points, spin-polarised, light settings): 24 s on 4 vCPUs (AMD EPYC).", "r²SCAN single point with band energies (10 atoms, 9×9×9 k-mesh, bands at 150 k-points, spin-polarised): 21 s on 16 vCPUs (AMD EPYC).", "Together these used 32 vCPU-minutes."]}}